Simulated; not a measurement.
{"formula": "Ag6Au5Ga", "space_group": "Immm", "property": "Mössbauer parameters", "of": {"nucleus": "197Au"}, "method": {"name": "r²SCAN", "program": "dft", "known_error": "Those of linear gold(I) were 11 to 38% too small, and those of square-planar gold(III) up to 1.9 mm/s off, most of all where the measured one is near zero."}, "notes": ["Spin–orbit coupling is left out, which can move the gradients at and beside Au. In our tests it moved some heavy elements' by next to nothing, and Bi's in Bi₂Se₃ by over half."], "caution": "Some of these results are doubtful; see the notes after them.", "structure": {"cell": {"a": 4.012, "b": 8.493, "c": 12.157}, "sites": [["Ag", "4g", 0, 0.2453, 0], ["Ag", "8l", 0, 0.2514, 0.333], ["Au", "2b", 0, 0.5, 0.5], ["Au", "4i", 0, 0, 0.1703], ["Au", "4j", 0.5, 0, 0.3433], ["Ga", "2c", 0.5, 0.5, 0]], "relaxed_in": "r²SCAN", "starting_structure": "a calculated one from the Alexandria database"}, "values": {"sites": {"Au1": {"isomer_shift_mm_per_s": null, "quadrupole_splitting_mm_per_s": 0.54, "Vzz_1e21_V_per_m2": 5.07, "asymmetry": 0.26, "Vzz_axis": "along b"}, "Au2": {"isomer_shift_mm_per_s": null, "quadrupole_splitting_mm_per_s": 0.35, "Vzz_1e21_V_per_m2": 3.27, "asymmetry": 0.35, "Vzz_axis": "along b"}, "Au3": {"isomer_shift_mm_per_s": null, "quadrupole_splitting_mm_per_s": -0.27, "Vzz_1e21_V_per_m2": -2.57, "asymmetry": 0.06, "Vzz_axis": "along b"}}}, "ground_state": {"method": "r²SCAN", "program": "dft", "energy_above_hull_meV_per_atom": 25, "magnetic_order": "none"}, "notes_on_the_results": {"notes": ["The parameters are for atoms at rest. Velocities are for the γ ray of 77.3 keV. The splitting has the sign of eQVzz, for the ground level's tabulated quadrupole moment Q of +547 mb (Stone, IAEA, INDC(NDS)-0833, 2021). A site's number counts its element's sites in the structure's order.", "At Au1 the isomer shift comes out as +0.81 mm/s.", "At Au1, a coarser mesh of k-points changes the quadrupole splitting by 0.06 mm/s.", "At Au2 the isomer shift comes out as +0.70 mm/s.", "At Au2, a coarser mesh of k-points changes the quadrupole splitting by 0.06 mm/s.", "At Au3 the isomer shift comes out as +1.41 mm/s.", "At Au3, a coarser mesh of k-points changes the quadrupole splitting by 0.06 mm/s.", "By Löwdin's projections in the DFT code, Au1's d orbitals hold 9.79 electrons, and dxy + dx²−y² − (dxz + dyz)/2 − dz² is −0.01, with z along the axis of Vzz; Au2's d orbitals hold 9.79 electrons, and dxy + dx²−y² − (dxz + dyz)/2 − dz² is −0.01, with z along the axis of Vzz; Au3's d orbitals hold 9.74 electrons, and dxy + dx²−y² − (dxz + dyz)/2 − dz² is −0.05, with z along the axis of Vzz. These counts move charge from anions to cations, so they compare only between sites with like neighbours, and to about 0.03 electron. A positive imbalance makes Vzz more positive, but uneven p orbitals, which aren't counted, often outweigh it.", "The isomer shift is against a source in Pt, from the density at the nucleus by a straight line that is fitted to the measured shifts of 12 sites. It misses those by nearly a fifth of their range, so the shift isn't given as a value."]}, "run_times": {"this_property": ["r²SCAN single point with electric field gradients (12 atoms, 1,080 k-points): 96 s on 4 vCPUs (Intel Xeon).", "r²SCAN single point with electric field gradients on a coarser k-mesh as a check (12 atoms, 384 k-points): 32 s on 4 vCPUs (Intel Xeon).", "r²SCAN single point (12 atoms, 432 k-points): 19 s on 16 vCPUs (AMD EPYC).", "Together these used 14 vCPU-minutes."]}}